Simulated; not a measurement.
{"formula": "Li2B4O7", "space_group": "I4_1cd", "property": "lattice thermal conductivity", "of": {"temperature_K": 300}, "method": {"name": "the phonons' Boltzmann equation with three-phonon, four-phonon and isotope scattering, and wave-like tunnelling between branches, on forces from r²SCAN", "program": "The DFT code, phono3py 4.13 and FourPhonon 1.3, with our own scripts for the force constants", "known_error": "In our test of r²SCAN near 300 K on 44 crystals that are bonded in three dimensions, it lay typically 13% above single crystals' measured values and 50% above polycrystals', and one in ten was off by a factor of 2."}, "notes": ["The conductivity is a mean over directions, for the perfect lattice as it is at 0 K, whether or not that survives to this temperature.", "The force constants were fitted to the forces in 36 randomly displaced supercells, with Born charges found by perturbation theory with r²SCAN.", "The strongest bonds set the cubic forces' share, which says little of a loosely held atom.", "The carriers' medians are weighted by the heat that each mode carries, and that of the free path needn't be the product of the other two. These medians follow whichever modes still carry the heat, so more scattering can raise them.", "Branches are counted from the lowest at each wavevector.", "The phonons' mesh has 150 wavevectors, and a listed mode's share of the heat is that of all its equivalent wavevectors together. The modes nearest Γ also stand for the longer waves that the mesh misses, so their shares, and those of the lowest frequencies, depend on the mesh.", "Tunnelling between branches is in the conductivity, and is left out of the shares of the heat and of the medians.", "An element's sites are numbered in the order in which the structure lists them.", "Wavevectors q are in the reciprocal axes of the conventional cell.", "The remaining notes are on the crystal's structure and ground state.", "The gap in r²SCAN is typically 20 to 30% too narrow, by our tests."], "caution": "The crystal's structure or ground state is in some doubt; see the notes after the results.", "structure": {"cell": {"a": 9.443, "c": 10.471}, "sites": [["Li", "16b", 0.1569, 0.1727, 0], ["B", "16b", 0.0521, 0.1128, 0.7409], ["B", "16b", 0.0853, 0.3317, 0.6093], ["O", "8a", 0, 0, 0.1613], ["O", "16b", 0.058, 0.3438, 0.089], ["O", "16b", 0.0689, 0.1778, 0.3134], ["O", "16b", 0.1362, 0.2193, 0.6753]], "relaxed_in": "r²SCAN", "starting_structure": "a measured one from the Crystallography Open Database"}, "values": {"conductivity_W_per_m_K": 2.9, "conductivity_by_axis_W_per_m_K": {"a": 3.2, "b": 3.2, "c": 2.1}, "isotopically_pure_conductivity_W_per_m_K": 2.9, "conductivity_in_100_nm_grains_W_per_m_K": 2.3, "conductivity_by_axis_within_one_100_nm_grain_W_per_m_K": {"a": 2.5, "b": 2.5, "c": 1.9}, "frequency_below_which_heat_is_carried_in_100_nm_grains_cm-1": {"50%": 68, "90%": 526}, "percent_of_heat_by_the_lowest_three_branches_in_100_nm_grains": 64, "lattice_thermal_diffusivity_mm2_per_s": 1.2, "isochoric_heat_capacity_MJ_per_m3_K": 2.45, "heat_carriers": {"median_free_path_nm": 22, "median_speed_km_per_s": 3.9, "median_lifetime_ps": 5.9, "percent_of_heat_capacity_that_carries_half_the_heat": 0.43}, "frequency_below_which_heat_is_carried_cm-1": {"50%": 63, "90%": 313}, "percent_of_heat_by_frequency_cm-1": {"0 to 100": 76, "100 to 200": 11, "200 to 300": 2, "300 to 400": 2, "400 to 500": 1, "500 to 600": 3, "over 600": 5}, "percent_of_heat_by_branch": {"1": 24, "2": 27, "3": 21, "4": 3, "5": 2, "6": 2, "7 to 156": 20}, "modes_that_carry_the_most_heat": [{"branch": 3, "at": "q = (1/5, 0, 0)", "equivalent_wavevectors": 4, "frequency_cm-1": 52, "speed_km_per_s": 7.0, "lifetime_ps": 13, "percent_of_heat": 10.1}, {"branch": 2, "at": "q = (1/5, 0, 0)", "equivalent_wavevectors": 4, "frequency_cm-1": 35, "speed_km_per_s": 4.8, "lifetime_ps": 24, "percent_of_heat": 9.0}, {"branch": 1, "at": "q = (1/5, 0, 0)", "equivalent_wavevectors": 4, "frequency_cm-1": 34, "speed_km_per_s": 4.7, "lifetime_ps": 19, "percent_of_heat": 6.6}, {"branch": 3, "at": "q = (1/5, 0, 1/3)", "equivalent_wavevectors": 8, "frequency_cm-1": 81, "speed_km_per_s": 5.5, "lifetime_ps": 3.5, "percent_of_heat": 4.2}, {"branch": 2, "at": "q = (1/5, 1/5, 0)", "equivalent_wavevectors": 4, "frequency_cm-1": 50, "speed_km_per_s": 4.5, "lifetime_ps": 14, "percent_of_heat": 4.1}, {"branch": 1, "at": "q = (1/5, 0, 1/3)", "equivalent_wavevectors": 8, "frequency_cm-1": 42, "speed_km_per_s": 3.1, "lifetime_ps": 9.2, "percent_of_heat": 3.5}, {"branch": 2, "at": "q = (1/5, 0, 1/3)", "equivalent_wavevectors": 8, "frequency_cm-1": 58, "speed_km_per_s": 3.8, "lifetime_ps": 5.8, "percent_of_heat": 3.3}, {"branch": 3, "at": "q = (1/5, 1/5, 0)", "equivalent_wavevectors": 4, "frequency_cm-1": 68, "speed_km_per_s": 5.8, "lifetime_ps": 6.3, "percent_of_heat": 3.1}], "heat_capacity_weighted_anharmonic_linewidth_percent_of_frequency": 3.8, "cubic_forces_at_classical_thermal_displacements_percent_of_harmonic": 11, "four_phonon_percent_of_heat_carrying_phonons_scattering": 11, "tunnelling_percent_of_conductivity": 26}, "ground_state": {"method": "r²SCAN", "program": "dft", "energy_above_hull_meV_per_atom": 1, "magnetic_order": "none"}, "notes_on_the_results": {"notes": ["The conductivity would be 10% higher without four-phonon scattering, and 2% higher in the relaxation-time approximation.", "Our own correction for the longest sound waves, which phono3py's mesh samples poorly, gives 14% of the conductivity.", "The grains' walls are taken to scatter every phonon. The conductivity in grains includes 0.73 W/(m K) of tunnelling, which was calculated again with the walls' scattering added to the modes' widths. The values by axis within one grain include tunnelling.", "Tunnelling isn't calculated again for the mean values without four-phonon scattering and with one isotope of each element, but is held at 0.73 W/(m K).", "By the fitted force constants, the lowest optical mode at Γ is 100 cm⁻¹, moving the atoms mostly along c, with 70% of its kinetic energy on O (30% on O3 and 15% on O2) and 28% on B (14% on B1 and 14% on B2); and the lowest mode of the waves that double the cell, at the zone-boundary point q = (0, 0, 1), is 43 cm⁻¹, with 74% of its kinetic energy on O (34% on O4 and 17% on O3) and 20% on B (10% on B2). A mode can be low because its atoms are heavy, so these shares needn't show which atom is held most loosely.", "A separate calculation of its harmonic spectrum, by frozen waves, found no imaginary mode at its own wavevectors.", "The remaining notes are on the crystal's structure and ground state.", "Learned potentials relaxed some other structures of this formula and put them higher, and DFT didn't calculate them, so one may still be lower."]}, "run_times": {"this_property": ["Drawing of randomly displaced supercells: 6 s on 4 vCPUs (AMD EPYC).", "r²SCAN single point, 40 runs: from 5 s (156 atoms, 2 k-points) to 69 s (260 atoms, 4 k-points) on 16 vCPUs, summing to 13 min.", "r²SCAN DFPT permittivity and Born charges with their ground state (52 atoms, 3×3×3 k-mesh, further k-points of its own for the field's response): 18 s on 16 vCPUs (Intel Xeon).", "phono3py and FourPhonon, phonon Boltzmann transport with three-phonon scattering and randomly sampled four-phonon processes, after a fit of force constants to given forces (52 atoms, 150 three-phonon q-points): 10 min on 16 vCPUs (AMD EPYC).", "Together these used 6.2 vCPU-hours."]}}